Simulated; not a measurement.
{"formula": "MgFeRuP2", "space_group": "I-4m2", "property": "relaxed structure and formation energy", "method": {"name": "r²SCAN", "program": "dft", "known_error": "On magnetic metals in our tests, it missed measured formation enthalpies by 0.08 eV per atom and volumes by 2% on average. Its competing phases and elements may have used any of our builds. Put on one zero, their energies agreed within 0.13 meV per atom in nine of ten, but about one magnetic run in fifty ended in another state."}, "notes": ["A learned potential took the relaxation's first steps, and DFT finished it. No distortion of lower symmetry was looked for, except any that an order of spins or orbitals brings, so the crystal may be unstable against one.", "The hull is built from a list of measured and predicted phases of these elements, in the same method. Most of those were relaxed by a learned potential and then loosely by DFT, which in a few left the potential's cell as it was.", "In our tests the cohesive energies of 22 transition metals missed by 0.4 eV per atom on average, and a compound carries its elements' errors in proportion.", "The states at the Fermi level are averaged over about 0.1 eV.", "Our list of phases has no other structure of this formula, so none was compared.", "r²SCAN puts the magnetic metals Cr, Fe and Co too low in energy beside many of their compounds, so one that has been made can seem unstable, most of all where that element is among its competing phases. In our tests, the formation energies of CoSb, Co₂P, Zr₂Co, HfCo₂, FeGe, FeSi and Cr₃Si lay about 0.1 to 0.2 eV per atom above measured ones, but those of Pt's alloys with Cr or Fe (CrPt₃, FePt, FePt₃ and Fe₃Pt) lay about as far below.", "r²SCAN can give a metal moments that are too large, or that the real one lacks, and can choose the wrong order."], "structure": {"cell": {"a": 3.918, "c": 9.083}, "sites": [["Mg", "2a", 0, 0, 0], ["Fe", "2c", 0, 0.5, 0.25], ["Ru", "2d", 0, 0.5, 0.75], ["P", "4e", 0, 0, 0.3764]], "relaxed_in": "r²SCAN", "before_relaxation": {"source": "a calculated one from the Alexandria database", "space_group": "I-4m2", "cell": {"a": 3.957, "c": 9.014}, "sites": [["Mg", "2a", 0, 0, 0], ["Fe", "2c", 0, 0.5, 0.25], ["Ru", "2d", 0, 0.5, 0.75], ["P", "4e", 0, 0, 0.3749]]}}, "values": {"formation_energy_eV_per_atom": -0.545, "energy_above_hull_meV_per_atom": 78, "cohesive_energy_eV_per_atom": 4.43, "band_gap_eV": 0.0, "states_at_fermi_level_per_eV_per_atom": 0.49, "unenhanced_sommerfeld_coefficient_mJ_per_K2_per_mol_of_atoms": 1.16, "density_g_per_cm3": 5.79, "volume_Å3_per_atom": 13.94, "magnetic_order": "antiferromagnetic", "kind_of_order_is_decided_in_this_method": true, "net_moment_μB_per_formula_unit": 0.0, "dimensions_of_bonding": 3, "is_polar": false, "nearest_neighbours_Å": {"P–P": 2.25, "Fe–P": 2.27, "Ru–P": 2.27, "Mg–P": 2.99}, "neighbours": {"Mg": "8 P at 2.99 Å, 4 Fe at 3.00 Å and 4 Ru at 3.00 Å [2 more P at 3.42 Å]", "Fe": "4 P at 2.27 Å and 4 Ru at 2.77 Å [FeP₄ tetrahedron, angles 105 to 119°]", "Ru": "4 P at 2.27 Å and 4 Fe at 2.77 Å [RuP₄ tetrahedron, angles 105 to 119°]", "P": "1 P at 2.25 Å, 2 Fe at 2.27 Å, 2 Ru at 2.27 Å and 4 Mg at 2.99 Å"}, "shortest_distances_of_other_pairs_Å": {"Mg–Mg": 3.92, "Fe–Fe": 3.92, "Ru–Ru": 3.92}, "lowest_mixture_of_other_formulas": [{"formula": "MgRu2P2", "space_group": "I4/mmm", "share_of_atoms": 0.5, "formation_energy_eV_per_atom": -0.723, "structure_is_by_analogy": true}, {"formula": "FeP", "space_group": "Pnma", "share_of_atoms": 0.2, "formation_energy_eV_per_atom": -0.45, "structure_is_from": "the Materials Project"}, {"formula": "Mg3P2", "space_group": "Ia-3", "share_of_atoms": 0.167, "formation_energy_eV_per_atom": -0.824, "structure_is_from": "the Materials Project"}, {"formula": "Fe3P", "space_group": "I-4", "share_of_atoms": 0.133, "formation_energy_eV_per_atom": -0.264, "structure_is_from": "the Materials Project"}], "energy_above_that_mixture_meV_per_atom": 78}, "notes_on_the_results": {"notes": ["Through its 8 P, Mg shares faces with 4 Mg, edges with 4 Mg, 4 Fe and 4 Ru, and corners with 8 Fe and 8 Ru. Through its 4 P, Fe shares edges with 4 Mg and 4 Ru, and corners with 8 Mg and 4 Fe (Fe–P–Fe 119°). Through its 4 P, Ru shares edges with 4 Mg and 4 Fe, and corners with 8 Mg and 4 Ru (Ru–P–Ru 119°).", "The formation energy is relative to hcp Mg, ferromagnetic bcc Fe, hcp Ru and black P (measured enthalpies usually start from red P or else from white P, which lies higher)."]}, "run_times": {"relaxation_and_ground_state": ["The learned potential PET-OMat, first guess at the structure, which DFT may not use (5 atoms): 12 s on 4 vCPUs (AMD EPYC).", "r²SCAN single point, 9 runs: from 8 s (5 atoms, 600 k-points, spin-polarised, light settings) to 21 s (10 atoms, 300 k-points, spin-polarised, light settings) on 4 vCPUs, summing to 1.8 min.", "r²SCAN single point, 2 runs (10 atoms, spin-polarised): 11 s (300 k-points, light settings) and 34 s (735 k-points) on 16 vCPUs (AMD EPYC).", "r²SCAN relaxation, 6 runs (5 atoms): from 14 s (600 k-points, 5 steps) to 46 s (512 k-points, spin-polarised, 11 steps) on 4 vCPUs, summing to 2.6 min.", "r²SCAN relaxation, 4 runs: from 8 s (5 atoms, 1,600 k-points, 4 steps) to 25 s (10 atoms, 240 k-points, spin-polarised, 11 steps) on 16 vCPUs (AMD EPYC), summing to 74 s.", "r²SCAN single point with band energies (10 atoms, 735 k-points, bands at 429 k-points, spin-polarised): 34 s on 16 vCPUs (AMD EPYC).", "Together these used 60 vCPU-minutes."]}}